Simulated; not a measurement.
{"formula": "Cs2SO4", "space_group": "Pnma", "property": "relaxed structure and ground state", "method": {"name": "optB88-vdW", "program": "VASP 6.6.1", "in_general": "The crystal is relaxed with density functional theory in VASP, a plane-wave PAW code, using optB88-vdW, a nonlocal van der Waals functional, with spin. DFT starts from a learned potential's guess (PET-MAD or PET-OMat) where that lies near the starting structure, and from the starting structure too where the guess goes far. A few collinear magnetic orders are tried wherever a moment survives, and the relaxation keeps the starting symmetry unless such an order lowers it. All this is at 0 K, for perfectly ordered crystals, without zero-point energy, spin–orbit coupling or a Hubbard U. VASP gives the energies, forces and stresses, and our own optimiser moves the atoms and the cell, with the stress corrected for the finite cutoff."}, "structure": {"cell": {"a": 8.234, "b": 6.231, "c": 10.904}, "sites": [["Cs", "4c", 0.0126, 0.25, 0.1984], ["Cs", "4c", 0.3264, 0.25, 0.9087], ["S", "4c", 0.2584, 0.25, 0.5831], ["O", "4c", 0.2013, 0.25, 0.452], ["O", "4c", 0.4401, 0.25, 0.5887], ["O", "8d", 0.1935, 0.0533, 0.646]], "relaxed_in": "optB88-vdW", "starting_structure": "a measured one from the Crystallography Open Database", "before_relaxation": {"space_group": "Pnma", "cell": {"a": 8.239, "b": 6.256, "c": 10.937}, "sites": [["Cs", "4c", 0.0112, 0.25, 0.2015], ["Cs", "4c", 0.323, 0.25, 0.9094], ["S", "4c", 0.2594, 0.25, 0.5827], ["O", "4c", 0.2023, 0.25, 0.4546], ["O", "4c", 0.4374, 0.25, 0.5867], ["O", "8d", 0.1961, 0.0576, 0.6446]]}}, "values": {"volume_Å3_per_atom": 19.98, "density_g_per_cm3": 4.3, "formation_energy_eV_per_atom": -2.031, "band_gap_eV": 5.38, "least_direct_gap_eV": 5.39, "magnetic_order": "none"}, "measured": ["Measured at an unlisted temperature: a = 8.239 Å, b = 6.256 Å and c = 10.937 Å (Weber et al., Journal of Physics: Condensed Matter 1, 8543, 1989; COD 1530987). The relaxed volume is 0.8% smaller. In the measured cell, the relaxed fractional coordinates put every atom within 0.04 Å of its measured place."], "notes_on_the_results": {"notes": ["Relaxed Cs₂SO₄: space group Pnma, 28 atoms in the primitive cell, 19.98 Å³ per atom, 4.30 g/cm³", "Neighbours: Cs1 has 9 O at 3.04 to 3.36 Å. Cs2 has 11 O at 3.16 to 3.61 Å [2 more O at 4.29 Å]. S has 4 O (3 at 1.50 and 1 at 1.51 Å). O1 has 1 S at 1.51 Å and 5 Cs at 3.04 to 3.44 Å. O2 has 1 S at 1.50 Å and 5 Cs at 3.18 to 3.61 Å. O3 has 1 S at 1.50 Å and 5 Cs at 3.05 to 3.32 Å. The shortest Cs–S distance is 3.56 Å.", "Formation energy: −2.031 eV per atom, from bcc Cs (space group Im-3m), orthorhombic S₈ (space group Fddd) and O₂ molecules.", "Magnetism: no moments survive from a start with parallel spins.", "Band gap (optB88-vdW): 5.38 eV, indirect, from a point near k = (0, 0.25, 0) to Γ. At their nearest, the two edges' k-points lie 0.25 Å⁻¹ apart. The least direct gap is 5.39 eV, at Γ. Here k is in the reciprocal axes of the conventional cell."]}, "run_times": {"this_calculation": ["VASP, optB88-vdW single point, 2 runs (28 atoms): 1.7 min (12 k-points, spin-polarised, light settings) and 3.3 min (54 k-points) on 32 vCPUs.", "The learned potential PET-OMat, finite-difference Hessian to precondition DFT's relaxation (28 atoms): 7 s on 4 vCPUs (AMD EPYC).", "VASP, optB88-vdW relaxation (28 atoms, 12 k-points, 4 steps): 3.9 min on 32 vCPUs (AMD EPYC).", "VASP, optB88-vdW single point with band energies (28 atoms, 24 k-points, bands at 54 k-points): 4.8 min on 32 vCPUs (Intel Xeon).", "Together these used 7.3 vCPU-hours."]}}